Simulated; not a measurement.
{"material": "amorphous Si₅₈Mg₂₁P₂₁ oxide", "nominal_atomic_percent": {"Mg": 7.25, "O": 65.46, "P": 7.25, "Si": 20.03}, "how_its_cells_were_made": "The learned potential PET-MAD-S 1.6 cooled 6 melts of about 101 atoms (starting temperature 3800 to 4300 K) at 83 to 95 K/ps, with its pressure corrected to DFT's, to 45% of their starting temperature, and then to 300 K in a few ps. VASP, in r²SCAN+rVV10 without spin, then relaxed each glass's atoms and volume at 0 K. Springs kept the hot anions from pairing. So fast a quench leaves more disorder than a real glass has, and the composition may really crystallise or unmix.", "cell": "Number 3 of 6. One cell's values scatter about the glass's.", "atoms_in_the_cell": {"Mg": 7, "O": 67, "P": 8, "Si": 20}, "structure": {"method": "A learned potential's quench, last relaxed in r²SCAN+rVV10 by our DFT code.", "cubic_cell_side_angstrom": 11.389, "positions_angstrom": {"Mg": [[2.45, 5.69, 2.3], [0.01, 8.85, 7.55], [5.09, 10.25, 4.35], [9.33, 2.1, 6.96], [8.54, 3.45, 9.32], [3.47, 2.99, 4.24], [4.07, 10.73, 8.1]], "O": [[11.36, 5.13, 5.45], [6.68, 8.45, 8.09], [7.75, 9.33, 5.95], [5.33, 9.85, 6.49], [3.33, 5.7, 0.55], [9.31, 4.15, 3.08], [6.05, 7.56, 5.87], [8.82, 1.53, 8.81], [9.51, 1.27, 11.28], [2.32, 10.89, 2.01], [8.93, 5.83, 5.48], [3.47, 7.36, 10.0], [9.58, 11.21, 2.0], [8.45, 4.5, 10.88], [1.03, 7.2, 1.97], [3.23, 10.74, 4.32], [4.91, 8.38, 0.56], [5.34, 3.5, 8.16], [7.61, 7.64, 10.31], [10.7, 2.96, 9.63], [9.21, 9.33, 0.09], [10.17, 10.11, 4.87], [0.78, 8.74, 3.96], [10.72, 7.68, 6.17], [1.5, 5.81, 10.39], [6.69, 1.91, 6.74], [1.71, 2.25, 8.9], [1.95, 3.65, 5.24], [10.55, 6.81, 3.65], [5.06, 5.69, 4.45], [3.93, 4.27, 2.76], [10.51, 5.8, 9.93], [2.2, 10.95, 8.47], [2.5, 1.58, 3.36], [5.56, 6.35, 2.03], [0.65, 4.27, 3.15], [6.01, 5.97, 9.08], [11.18, 2.49, 7.04], [4.35, 5.8, 7.06], [8.75, 3.94, 7.47], [0.23, 10.33, 0.55], [2.03, 0.58, 10.94], [6.23, 0.4, 4.47], [10.74, 2.22, 2.05], [4.64, 9.68, 9.59], [6.62, 4.09, 2.96], [2.58, 9.37, 11.33], [0.63, 7.28, 8.57], [10.78, 4.62, 0.91], [9.33, 6.75, 0.66], [8.12, 2.07, 2.03], [5.35, 8.79, 3.18], [7.96, 2.51, 4.62], [1.0, 9.91, 6.16], [2.01, 5.98, 4.22], [10.41, 8.77, 2.27], [8.32, 6.45, 7.98], [4.52, 1.18, 7.72], [7.31, 8.21, 1.51], [8.56, 0.44, 5.95], [0.79, 11.21, 3.96], [9.82, 10.01, 7.55], [11.28, 0.39, 9.45], [0.71, 4.73, 8.3], [4.62, 2.89, 5.8], [6.69, 5.08, 6.39], [3.66, 4.96, 9.52]], "P": [[0.05, 7.81, 2.89], [6.44, 8.84, 6.63], [1.22, 4.77, 4.61], [0.33, 9.98, 4.85], [3.06, 5.99, 10.53], [2.32, 0.11, 3.43], [0.46, 5.96, 9.21], [5.2, 2.33, 7.06]], "Si": [[10.21, 9.97, 1.17], [1.53, 0.66, 9.35], [9.47, 1.35, 1.49], [9.69, 5.35, 11.33], [7.17, 7.09, 8.9], [3.98, 8.83, 10.71], [8.34, 7.98, 0.32], [4.86, 5.05, 8.41], [10.71, 3.82, 2.31], [7.22, 1.23, 5.31], [0.41, 3.07, 8.36], [5.49, 6.02, 5.91], [8.24, 5.29, 6.83], [7.96, 3.24, 3.16], [5.73, 7.98, 1.9], [9.12, 10.28, 6.2], [10.08, 1.39, 9.78], [1.81, 10.67, 0.47], [5.31, 5.07, 2.97], [10.4, 6.46, 5.28]]}}, "density": {"method": "The volume that VASP's r²SCAN+rVV10 gave after the learned potential's quench.", "known_error": "It was 4% from the measured density (root mean square) in 45 oxide glasses and dense films.", "g_per_cm3": 2.31}, "thermal_conductivity": {"method": "Calculated by the harmonic theory of Allen and Feldman, in r²SCAN+rVV10 without spin, by our plane-wave PAW DFT code. That relaxed the cell's atoms again at its volume, to 0.003 eV/Å, and found its force constants by perturbation theory, at 500 eV and Γ. They were interpolated to 4×4×4 wavevectors, with the long-ranged forces of the Born charges. A mode's diffusivity sums its couplings to the others by the heat flux, and we gave that sum's delta function a Gaussian's standard deviation of 1.5 meV, which is four spacings of the lower half of the modes. The modes have Bose–Einstein statistics, and the structure is frozen at every temperature. Anharmonicity, the long free paths of sound waves, any electrons' heat and a film's interfaces are left out.", "known_error": "It usually reads low, and it failed its check on films. For about 55 bulk oxide glasses at room temperature, it gave a median 0.8 of the measured value, and 0.65 to 1.1 for eight in ten. About a quarter of those were measured as diffusivities, which we multiplied by our own heat capacities. For 19 oxide and nitride films the median was 0.8 too, but that range was 0.5 to 1.6, and it predicted the changes between one laboratory's films no better than assuming none. In–Zn and In–Ga–Zn oxides read 0.45 to 0.75, and no oxide of Hf or Zr could be checked. Other temperatures are nearly unchecked, and the cold values can be much lower still, as Si₃N₄'s was at 100 K.", "at_300_k_w_per_m_k": 0.814, "along_x_y_and_z_at_300_k_w_per_m_k": [0.738, 0.972, 0.731], "by_temperature_w_per_m_k": {"100 K": 0.427, "150 K": 0.579, "200 K": 0.684, "250 K": 0.758, "300 K": 0.814, "400 K": 0.89, "500 K": 0.938, "600 K": 0.97}}, "dielectric_response": {"method": "Perturbation theory in r²SCAN+rVV10 by our DFT code, on a shifted 2×2×2 mesh, with the ions' part from the harmonic modes at Γ. One soft mode can dominate that part in a cell.", "known_error": "These weren't themselves checked against measurements. In 356 oxide cells both constants were a median 2% above those of a method in VASP, whose static constant erred by about 25% against measured oxides. That one was 1.6 to 1.8 times too high for five of nine films with much La or Zr, and only 0.4 to 0.6 of the four highest measured constants, those of Nb₂O₅, SrTa₂O₆, LaLuO₃ and a bismuth borate.", "electronic_dielectric_constant": 2.2, "static_dielectric_constant": 4.41, "mean_born_charges_e": {"Mg": 2.03, "O": -1.57, "P": 3.47, "Si": 3.16}}, "run_times": ["r²SCAN+rVV10 relaxation, perturbation theory with a field and Allen–Feldman sums in our DFT code (102 atoms): 535 s on 16 vCPUs (AMD EPYC)."]}